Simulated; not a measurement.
{"material": "amorphous ZrSiO₄", "defect": "interstitial O", "method": "These results are calculated by density functional theory, in the hybrid HSE06 unless a key names another functional. The film is modelled by 6 periodic cells, with no surface, which were chosen from 8 for a low energy, a wide gap and few dangling bonds. First the learned potential PET-MAD-S 1.6 quenched them from the melt at about 70 K/ps, with springs to keep hot anions from pairing. r²SCAN then aged each by keeping whichever of over 100 local disturbances lowered it, and r²SCAN+rVV10 relaxed it to zero stress. Plain r²SCAN then relaxed its atoms once more. Each site is a random hollow of a cell. The film only relaxes about the defect, and isn't melted or annealed with it. The search can move the defect by a bond or more, and to another place at each charge. Our plane-wave PAW DFT code relaxed each charge at fixed volume and spin, first in r²SCAN (500 eV) from distorted starts and from the neighbouring charges' structures, and then in HSE06 (450 eV) from the best of those, at Γ. Spin–orbit coupling and zero-point motion are left out. Charged cells have Kumagai and Oba's correction, and vertical levels that of Gake et al., both in our own code, with the film's dielectric constants from perturbation theory in r²SCAN, at Γ in one to three of its cells.", "known_error": "In our tests, mostly on vacancies, H and main-group guests in oxides and nitrides, a site's thermodynamic level in HSE06 moved by 0.05 eV in VASP at the same structures (root mean square), by 0.2 in a cell four times as large, and by 0.2 with 60% more starts, which moved a mean of six sites by 0.1. Most hardly moved, and a few by 1 eV or more. Those starts moved HSE06's vertical levels by 0.4 eV, and formation energies in both HSE06 and r²SCAN by 0.2, apart from two sites in Si₃N₄. Where we compared them, HSE06's gaps of such cells lay from about 1.5 eV under measured ones (SiO₂ and AlN) to about 1 over (Nb₂O₅), so whether a level near an edge is in a real film's gap isn't settled.", "check_against_measurements": "In HSE06, eleven vertical levels in amorphous oxides were 0.9 eV from measured absorption, photoemission and detrapping energies (root mean square), which misses our bar of 0.6, though an absorption also has the attraction that these leave out. The error in a change was 1.2 eV, against 2.1 for predicting none. HSE06's thermodynamic levels in two silicate glasses failed against redox potentials in melts: under 80% of pairs were in order, and changes were worse than predicting none. A melt compensates each charge and these cells don't, and the errors follow the defect's charge, by about 1 eV for each unit.", "definitions": "A level is the Fermi level at which two relaxed charges are equal in energy, whatever barrier lies between them. A vertical level keeps the atoms of its first charge, and has no attraction between electron and hole. Each method's edges are its own highest filled and lowest empty levels of the same cell with nothing added. They can be tail states, and they and the film's own traps can lie on the miscoordinated atoms that a fast quench leaves. U is the level at which a charge gains an electron less that at which it loses one. It is given only at sites where every carrier is on or beside the defect, so its mean needn't be the difference of the mean levels. A carrier counts as spread if under about half of it lies in a sphere of 15 atoms' volume. So small a cell can't hold a shallow, hydrogen-like state. A state with no unpaired electron is spin-restricted. Each method has its own state of each charge, which is the lowest that it found, except that one with a spread carrier has to be 0.7 eV lower to count, and one with a carrier trapped elsewhere 0.5 eV. Charges that weren't tried can be lower, as the film itself can trap further carriers. A bond is any contact within 0.45 Å of the covalent radii's sum that no third atom bridges at over 80°. Formation energies have the Fermi level at the method's own valence edge, and exchange atoms with O₂ molecules. They leave out what the glass itself gained, where undoing the defect shows a gain. An atom's spin or share is that in its Voronoi cell.", "charges_tried": ["+1", "0", "−1", "−2"], "site": "6 of 6", "place_angstrom": [6.67, 1.53, 10.77], "the_host_cells_atoms_by_number_of_bonds_in_r2scan": {"O": {"2": 35, "3": 34, "4": 3}, "Si": {"4": 18}, "Zr": {"5": 2, "6": 10, "7": 6}}, "structure_before_relaxing_made_from_the_r2scan_host": {"lattice_angstrom": [[11.493, 0.127, -0.229], [0.129, 11.53, 0.532], [-0.223, 0.533, 11.874]], "positions_angstrom": {"O1": [0.69, 11.19, 5.48], "O2": [3.76, 3.92, 1.26], "O3": [10.2, 10.14, 3.83], "O4": [6.95, 8.45, 7.84], "O5": [6.27, 6.02, 8.61], "O6": [3.19, 11.39, 8.85], "O7": [3.93, 5.15, 7.48], "O8": [8.71, 8.94, 1.39], "O9": [8.44, 11.08, 5.5], "O10": [2.68, 10.1, 6.4], "O11": [10.08, 3.16, 7.82], "O12": [5.23, 7.72, 4.8], "O13": [10.98, 7.57, 9.25], "O14": [10.46, 5.07, 10.06], "O15": [11.54, 8.64, 5.4], "O16": [4.95, 1.86, 7.53], "O17": [3.82, 9.1, 10.24], "O18": [7.54, 11.36, 7.92], "O19": [10.24, 3.72, 0.63], "O20": [3.02, 7.05, 5.9], "O21": [3.48, 1.28, 5.2], "O22": [6.88, 4.84, 4.14], "O23": [6.75, 7.47, 2.42], "O24": [1.28, 9.05, 11.17], "O25": [6.57, 9.98, 9.75], "O26": [8.97, 4.36, 5.8], "O27": [11.13, 8.78, 13.45], "O28": [5.29, 3.03, 3.14], "O29": [2.55, 6.64, 0.9], "O30": [4.29, 5.33, 4.16], "O31": [8.18, 4.93, 10.75], "O32": [4.55, 6.66, 10.72], "O33": [1.39, 9.73, 3.57], "O34": [9.21, 3.63, 3.26], "O35": [4.28, 10.37, 4.34], "O36": [6.21, 10.03, 1.52], "O37": [0.1, 1.9, 9.8], "O38": [2.37, 0.59, 2.05], "O39": [9.17, 9.41, 8.63], "O40": [11.55, 9.71, 7.76], "O41": [2.96, 7.49, 3.36], "O42": [4.43, 7.83, 7.79], "O43": [8.82, 8.46, 5.57], "O44": [0.95, 11.07, 9.72], "O45": [5.23, 10.45, 7.42], "O46": [7.61, 9.39, 3.67], "O47": [5.19, 3.4, 5.66], "O48": [7.07, 6.38, 6.16], "O49": [8.57, 1.82, 6.14], "O50": [11.35, 6.31, 6.96], "O51": [7.18, 7.32, 10.57], "O52": [2.22, 6.84, 8.62], "O53": [2.78, 11.99, 0.08], "O54": [0.15, 0.36, 0.32], "O55": [9.56, 6.41, 0.81], "O56": [5.38, 3.83, 9.91], "O57": [4.55, 0.02, 10.54], "O58": [10.07, 11.45, 10.59], "O59": [1.4, 2.62, 0.62], "O60": [7.43, 3.57, 7.74], "O61": [6.29, 3.94, 0.83], "O62": [5.07, 1.53, 1.05], "O63": [3.18, 9.65, 1.08], "O64": [9.4, 2.46, 10.74], "O65": [1.08, 3.78, 8.33], "O66": [8.83, 6.71, 8.18], "O67": [0.55, 1.43, 7.18], "O68": [9.76, 8.74, 11.14], "O69": [8.99, 6.11, 3.79], "O70": [1.56, 5.66, 10.85], "O71": [0.67, 4.98, 2.42], "O72": [6.17, 1.0, 5.34], "Si73": [4.84, 1.78, 5.86], "Si74": [0.12, 2.5, 8.3], "Si75": [5.39, 4.18, 4.24], "Si76": [7.24, 8.97, 2.07], "Si77": [8.52, 4.61, 4.3], "Si78": [9.54, 4.05, 10.99], "Si79": [10.55, 1.3, 10.58], "Si80": [7.65, 9.83, 8.53], "Si81": [5.1, 3.08, 1.51], "Si82": [3.36, 6.64, 7.47], "Si83": [7.32, 6.81, 7.65], "Si84": [8.76, 3.23, 6.93], "Si85": [0.22, 9.81, 4.7], "Si86": [9.93, 8.02, 0.87], "Si87": [7.61, 0.58, 5.95], "Si88": [3.86, 6.85, 4.49], "Si89": [8.87, 9.81, 4.64], "Si90": [1.6, 1.04, 0.66], "Zr91": [2.65, 11.39, 4.5], "Zr92": [10.99, 9.79, 9.79], "Zr93": [1.9, 8.35, 1.93], "Zr94": [1.38, 11.11, 7.67], "Zr95": [9.2, 6.89, 10.25], "Zr96": [5.49, 4.02, 8.0], "Zr97": [1.93, 4.5, 0.93], "Zr98": [0.52, 5.55, 8.96], "Zr99": [2.58, 10.75, 10.82], "Zr100": [4.62, 11.22, 1.19], "Zr101": [10.51, 8.03, 7.04], "Zr102": [10.24, 4.96, 2.11], "Zr103": [5.49, 8.12, 9.6], "Zr104": [6.39, 4.79, -0.94], "Zr105": [2.58, 7.43, 10.82], "Zr106": [4.42, 9.31, 6.1], "Zr107": [7.33, 7.28, 4.37], "Zr108": [5.13, 11.56, 9.09], "O109": [6.67, 1.53, 10.77]}}, "gap_in_hse06_ev": 5.68, "gap_in_r2scan_ev": 4.44, "levels": [{"charges": "+1/0", "above_valence_edge_in_hse06_ev": 1.66, "below_conduction_edge_in_hse06_ev": 4.01, "above_valence_edge_in_r2scan_ev": 0.86}, {"charges": "0/−1", "above_valence_edge_in_hse06_ev": 2.71, "below_conduction_edge_in_hse06_ev": 2.97, "above_valence_edge_in_r2scan_ev": 1.77}, {"charges": "−1/−2", "above_valence_edge_in_hse06_ev": 2.09, "below_conduction_edge_in_hse06_ev": 3.59, "above_valence_edge_in_r2scan_ev": 1.29}, {"charges": "0/−2", "above_valence_edge_in_hse06_ev": 2.4, "below_conduction_edge_in_hse06_ev": 3.28, "above_valence_edge_in_r2scan_ev": 1.53}], "vertical_levels": [{"from_charge": "+1", "to_charge": "0", "above_valence_edge_in_hse06_ev": 4.24, "below_conduction_edge_in_hse06_ev": 1.43}, {"from_charge": "−1", "to_charge": "−2", "above_valence_edge_in_hse06_ev": 4.17, "below_conduction_edge_in_hse06_ev": 1.51}, {"from_charge": "−2", "to_charge": "−1", "above_valence_edge_in_hse06_ev": 0.43, "below_conduction_edge_in_hse06_ev": 5.24}], "u_by_charge_in_hse06_ev": {"0": 1.05, "−1": -0.63}, "states_in_hse06": [{"charge": "+1", "unpaired_electrons": 1, "carriers": "on or beside the defect", "lowest_of_the_charges_tried_at_fermi_levels": "below 1.66 eV", "formation_energy_in_hse06_ev": -0.96, "formation_energy_in_r2scan_ev": -0.32, "correction_included_in_hse06_ev": 0.16, "bonds_of_the_added_O": "O at 1.30, Zr at 2.19 Å", "new_bonds_between_anions": ["O57–O109 at 1.30 Å"], "atoms_with_most_spin": [{"atom": "O109", "spin": 0.55}, {"atom": "O57", "spin": 0.45, "from_the_added_atom_angstrom": 1.3, "bonds": "O at 1.30, Zr at 2.19, Zr at 2.63, Zr at 2.84 Å"}], "unpaired_electrons_tried_in_either_method": [1, 3], "starts": {"HSE06": 1, "r²SCAN": 31}, "largest_force_ev_per_angstrom": 0.028, "relaxed_positions_of_atoms_that_moved_over_0.15_angstrom": {"O6": [3.26, 11.32, 8.96], "O10": [2.72, 10.22, 6.33], "O17": [3.9, 9.11, 10.42], "O35": [4.14, 10.54, 4.0], "O36": [6.06, 9.95, 1.65], "O45": [5.26, 10.52, 7.23], "O53": [2.93, 11.87, 0.21], "O57": [4.89, 0.16, 10.6], "O61": [6.21, 3.75, 0.72], "O62": [4.95, 1.36, 1.3], "Zr91": [2.47, 11.51, 4.55], "Zr100": [4.4, 11.04, 1.97], "Zr108": [5.19, 11.58, 8.95], "O109": [5.73, 1.08, 10.24]}}, {"charge": "0", "unpaired_electrons": 0, "carriers": "on or beside the defect", "lowest_of_the_charges_tried_at_fermi_levels": "above 1.66 eV and below 2.40 eV", "formation_energy_in_hse06_ev": 0.7, "formation_energy_in_r2scan_ev": 0.55, "bonds_of_the_added_O": "O at 1.46, Zr at 2.10, Zr at 2.15 Å", "O_atoms_that_moved_over_1.2_angstrom_and_may_have_moved_the_defect": 1, "new_bonds_between_anions": ["O56–O109 at 1.46 Å"], "other_minima": [{"uncorrected_energy_over_this_in_hse06_ev": 0.65, "unpaired_electrons": 0}], "unpaired_electrons_tried_in_either_method": [0, 2], "starts": {"HSE06": 2, "r²SCAN": 26}, "largest_force_ev_per_angstrom": 0.029, "relaxed_positions_of_atoms_that_moved_over_0.15_angstrom": {"O56": [4.72, 4.04, 9.89], "O60": [7.4, 3.62, 7.56], "O109": [6.04, 3.41, 9.87]}}, {"charge": "−1", "unpaired_electrons": 1, "carriers": "on or beside the defect", "formation_energy_in_hse06_ev": 3.42, "formation_energy_in_r2scan_ev": 2.32, "correction_included_in_hse06_ev": 0.1, "bonds_of_the_added_O": "Zr at 2.05, Zr at 2.22 Å", "O_atoms_that_moved_over_1.2_angstrom_and_may_have_moved_the_defect": 1, "atoms_with_most_spin": [{"atom": "O109", "spin": 0.78}, {"atom": "O16", "spin": 0.22, "from_the_added_atom_angstrom": 2.1, "bonds": "Si at 1.64, Zr at 2.22, Zr at 2.29 Å"}], "other_minima": [{"uncorrected_energy_over_this_in_hse06_ev": 0.12, "unpaired_electrons": 1}], "unpaired_electrons_tried_in_either_method": [1], "starts": {"HSE06": 3, "r²SCAN": 26}, "largest_force_ev_per_angstrom": 0.032, "relaxed_positions_of_atoms_that_moved_over_0.15_angstrom": {"O7": [4.02, 5.03, 7.55], "O9": [8.39, 11.37, 5.15], "O11": [9.96, 3.01, 7.83], "O16": [4.48, 1.87, 7.38], "O18": [7.76, 11.12, 7.61], "O20": [3.06, 6.87, 5.91], "O21": [3.38, 1.34, 4.98], "O26": [9.12, 4.36, 5.78], "O39": [9.14, 9.27, 8.76], "O43": [8.78, 8.66, 5.62], "O49": [8.29, 1.95, 6.12], "O56": [5.34, 3.94, 10.01], "O60": [7.44, 3.92, 7.68], "O65": [0.93, 3.8, 8.27], "O72": [6.0, 0.9, 5.37], "Si73": [4.7, 1.79, 5.75], "Si82": [3.43, 6.51, 7.48], "Si87": [7.52, 0.59, 5.82], "Zr96": [5.5, 3.77, 8.11], "O109": [6.2, 1.72, 8.58]}}, {"charge": "−2", "unpaired_electrons": 0, "lowest_of_the_charges_tried_at_fermi_levels": "above 2.40 eV", "formation_energy_in_hse06_ev": 5.5, "formation_energy_in_r2scan_ev": 3.6, "correction_included_in_hse06_ev": 0.49, "bonds_of_the_added_O": "Zr at 1.90, Zr at 2.04 Å", "O_atoms_that_moved_over_1.2_angstrom_and_may_have_moved_the_defect": 1, "other_minima": [{"uncorrected_energy_over_this_in_hse06_ev": 0.08, "unpaired_electrons": 0}], "unpaired_electrons_tried_in_either_method": [0], "starts": {"HSE06": 2, "r²SCAN": 15}, "largest_force_ev_per_angstrom": 0.014, "relaxed_positions_of_atoms_that_moved_over_0.15_angstrom": {"O5": [6.26, 6.19, 8.72], "O7": [4.08, 4.97, 7.58], "O9": [8.36, 11.37, 5.14], "O11": [9.88, 2.93, 7.84], "O16": [4.32, 1.83, 7.26], "O18": [7.73, 11.2, 7.61], "O20": [3.09, 6.79, 5.93], "O21": [3.35, 1.37, 4.82], "O28": [5.42, 3.03, 3.06], "O30": [4.43, 5.34, 4.05], "O34": [9.33, 3.72, 3.3], "O43": [8.77, 8.67, 5.61], "O49": [8.21, 1.99, 6.04], "O52": [2.32, 6.68, 8.63], "O56": [5.24, 4.0, 10.01], "O60": [7.36, 3.88, 7.68], "O65": [0.85, 3.81, 8.24], "O72": [5.94, 0.89, 5.32], "Si73": [4.62, 1.79, 5.68], "Si82": [3.49, 6.44, 7.5], "Si87": [7.46, 0.62, 5.78], "Si89": [8.83, 9.95, 4.59], "Zr96": [5.46, 3.48, 8.15], "Zr108": [5.18, 11.71, 9.13], "O109": [6.15, 1.7, 8.88]}}]}